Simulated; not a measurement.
{"reaction": "[Co(OH)₂(H₂O)₄]⁺ + e⁻ ⇌ [Co(OH)₂(H₂O)₄]", "what": "Reduction of Co(III) with only water's ligands, at a net charge of +1, to Co(II), with no proton", "about": "An equilibrium in water at 25 °C and infinite dilution, of the sort that decides what wet etches, cleans and polishes dissolve and keep in solution. A complex here has one central atom, and is given in its lowest form found, with whatever number of bound waters that has. Ions and ligands are crossed to fill series, so many of these species would really precipitate, polymerise or react further, or form too slowly to be seen, and none of that is considered.", "series": ["Reduction of M(III) with only water's ligands, at a net charge of +1, to M(II), with no proton", "Reduction of Co(III) with only water's ligands, at a net charge of q, to Co(II), with no proton"], "method": {"solvent": "There are two models of the water, both inside a continuum. The fuller one gives each solute 12 explicit outer waters, beyond any that are bound to its centre. The other has no outer waters. The continuum has no hydrogen bonds, and hydrates small or highly charged ions too weakly, so without outer waters a reaction that neutralises charge is often too favourable by many powers of ten.", "structures": "The learned potential OrbMol-v2, with a cheap continuum and corrections from DFT, searched the number of bound waters, the donors, the protons' places, the shape and the conformation. The lowest forms were then relaxed in B3LYP-D4 by PySCF, in C-PCM water with SMD's radii, with def2-SVP on H to F, def2-TZVP on heavier atoms (less the main groups' f functions), and diffuse functions on N, chalcogens and halogens. They were ranked by their free energy in ωB97M-V, the main method, less 8 kJ/mol for each bound water, which is our estimate of its gain from outer waters. The lowest was given outer waters, as were any close second and any likely form with one or two more bound waters, which may last only among outer ones. The lowest of those was then taken, by that method and the potential's vibrations, or by DFT's own where those were in doubt. It's used in every method. The model with no outer waters uses the form from which that cluster was begun, which needn't be its own lowest. Except under its clusters, a species is described below as it is with no outer waters.", "outer_waters": "The learned potential searched about 250 arrangements of the outer waters on that form, and B3LYP-D4 relaxed the whole of the likeliest cluster in which the solute keeps its protons and ligands. Its vibrations are from one-sided differences of DFT's forces, less the potential's estimate of their anharmonic error. A solute X has the chemical potential of X(H₂O)₁₂, less that of (H₂O)₁₂ at a twelfth of the liquid's concentration. One minimum so stands for the liquid's many arrangements. Bound waters may come off as it relaxes, which leaves more than 12 outer ones, and those further ones are subtracted at water's own chemical potential. The solute's conformation isn't searched again among the waters, so it may keep an inner hydrogen bond that they would really open. A free ligand, or an ion with only water's ligands, usually has the mean of two or three independent searches. Any CCSD(T) value with outer waters is ωB97M-V's, plus what CCSD(T) changes in the reaction without them, in which each proton is for this counted as H₃O⁺ less H₂O. There is none if a species has another form among the waters.", "free_energies": "All methods share the terms for nuclear motion: a rigid rotor with B3LYP-D4's unscaled harmonic vibrations, from differences of its forces, with Grimme's free-rotor entropy for modes under about 100 cm⁻¹. Small imaginary wavenumbers, which waters' nearly free turns often give, count as real. The terms include the spin's multiplicity and the symmetry number, which for a complex and its clusters is that of its donors on the nearest ideal polyhedron, halved if it's chiral and its ligand isn't. A linear complex has the whole molecule's, if that is larger. Other forms, conformers and orbital degeneracy aren't counted. Solutes are at 1 mol/L, and water is the pure liquid.", "energies": "Final energies are single points by PySCF, in the def2-TZVPD basis with density fitting, in SMD's continuum of water at 25 °C, with SMD18's radii for Br and I and at least 2 Å for each metal. Elements past Kr have def2's scalar-relativistic core potentials, and there is no other relativity, no spin–orbit coupling and no counterpoise correction. The second continuum is C-PCM, with 1.2 times the van der Waals radii (1.32 Å for H, and at least 2.4 Å for metals) and no surface tensions. The values in a vacuum are on the same structures. There most ions with two or more negative charges don't bind their last electrons, which only the basis holds in. Open shells are unrestricted. Several fillings of the centre's open shell were tried where its levels lie close. ", "water": "With outer waters, a water molecule's chemical potential is the step from (H₂O)₁₂ to (H₂O)₁₃, by the means of about 16 searches of each. Without them, it's that of one molecule in the continuum, at 55.34 mol/L.", "protons": "With outer waters, the proton's chemical potential is calculated, as the step from (H₂O)₁₂ to H⁺(H₂O)₁₂. Without them it isn't calculated: its hydration free energy is −1112.5 kJ/mol, which Tissandier and colleagues derived from measurements (as given by Kelly, Cramer and Truhlar, J. Phys. Chem. B 111, 408).", "electrons": "The electron is at the standard hydrogen electrode, with H₂ gas at 1 bar calculated in the same method.", "properties": "Charges, spins and Wiberg's bond orders are of ωB97M-V's orbitals in SMD, in intrinsic atomic orbitals that are built on the free atoms' Hartree–Fock orbitals. The frontier levels are that calculation's too, where the lowest empty one is often a diffuse state, and the dipole is about the centre of mass.", "tests": "Of 464 species that were searched again with twice the starts, 13 came out over 14 kJ/mol lower with outer waters, which is 2.5 powers of ten in a constant, and 13 as much higher. The largest fall was 25 kJ/mol. Of 925 searches of outer waters on ions that had several, 1 ended over 25 kJ/mol above their middle one, or the lower of two. Such a stray is left out, but wouldn't be noticed in a complex with a ligand, which nearly always has only one. In 189 reactions with no outer waters, ωB97M-V/def2-QZVPPD was 2.9 kJ/mol from the main method on average (4.2% of their free energies' mean size). In 189 reactions with no outer waters, ωB97M-V by Psi4 was 0.9 kJ/mol from the main method on average (1.3% of their free energies' mean size).", "runs": "The runs below include those on rival forms, whose warnings needn't apply to the forms that are used."}, "results": [{"model": "with 12 outer waters", "equation": "[Co(OH)₂(H₂O)₄]⁺ + e⁻ ⇌ [Co(OH)₂(H₂O)₄]", "known_error": "Against 76 potentials that were measured, or follow from measured constants, ωB97M-V's values with 12 outer waters were 0.20 V off on average (34% of their mean size), with a mean error of +0.12. The other methods' average misses were: PBE0-D3(BJ) 0.19, r²SCAN-D4 0.31, CCSD(T) 0.08 (on 12). Between like-charged cases that differ only in the ion or the ligand, the 104 changes were off by 35% of their measured mean size, and 96% of the 83 of 0.2 V or more had the right sign. Within one oxidation state, the 46 changes were off by 14% of their measured mean size, and 100% of the 35 of 0.2 V or more had the right sign. The check of ωB97M-V, whose marks were 0.3 V, 50% and 85%, was passed. For the 4 with this case's charges, the mean error was +0.19. For the 7 with this ion, the mean error was +0.07, with a standard deviation of 0.13. For the 47 with only water's ligands, the mean error was +0.14, with a standard deviation of 0.27.", "scatter": "Independent searches of one solute's outer waters scatter by about 6 kJ/mol, which here is a standard deviation of about 0.06 in the value.", "standard potential against the hydrogen electrode, in V": {"ωB97M-V": 1.22, "PBE0-D3(BJ)": 1.45, "r²SCAN-D4": 0.55}, "agreement": "The 3 methods agree in sign, and span 0.90, or 74% of ωB97M-V's value. They share the structures and the model of the water, whose errors aren't in that spread."}, {"model": "with no outer waters", "equation": "[Co(OH)₂(H₂O)₄]⁺ + e⁻ ⇌ [Co(OH)₂(H₂O)₄]", "known_error": "Against 76 potentials that were measured, or follow from measured constants, ωB97M-V's values with no outer waters were 0.47 V off on average (83% of their mean size), with a mean error of +0.43. The other methods' average misses were: PBE0-D3(BJ) 0.36, r²SCAN-D4 0.27, LC-ωPBE-D3(BJ) 0.44, CCSD(T) 0.29 (on 12). Between like-charged cases that differ only in the ion or the ligand, the 104 changes were off by 29% of their measured mean size, and 99% of the 83 of 0.2 V or more had the right sign. Within one oxidation state, the 46 changes were off by 18% of their measured mean size, and 100% of the 35 of 0.2 V or more had the right sign. The check of ωB97M-V, whose marks were 0.3 V, 50% and 85%, was missed. For the 4 with this case's charges, the mean error was +0.48. For the 7 with this ion, the mean error was +0.54, with a standard deviation of 0.31. For the 47 with only water's ligands, the mean error was +0.43, with a standard deviation of 0.37.", "standard potential against the hydrogen electrode, in V": {"ωB97M-V": 1.25, "PBE0-D3(BJ)": 1.23, "r²SCAN-D4": 0.4, "LC-ωPBE-D3(BJ)": 1.08}, "agreement": "The 4 methods agree in sign, and span 0.85, or 68% of ωB97M-V's value. They share the structures and the model of the water, whose errors aren't in that spread.", "in_another_continuum": {"ωB97M-V in C-PCM": 1.25}}], "free_energy's_parts_kJ_per_mol, with H₂ as the reductant": {"ωB97M-V energy in a vacuum": 884.6, "ωB97M-V SMD solvation": 162.5, "the protons' cited hydration": -1112.5, "B3LYP-D4 nuclear motion, with spin and symmetry": -55.5, "total with no outer waters": -120.9, "ωB97M-V change to the model with outer waters": 3.5, "total with 12 outer waters": -117.4}, "species": [{"species": "[Co(OH)₂(H₂O)₄]⁺", "spin": "singlet", "spins_tried": ["singlet", "quintet"], "coordination_number": 6, "shape": "octahedral", "opposite_each_other": ["H₂O and H₂O", "H₂O and OH", "H₂O and OH"], "bonds_to_the_centre": [{"donor": "OH", "B3LYP-D4_lengths_Å": [1.843, 1.843], "ωB97M-V_bond_orders": [0.57, 0.57]}, {"donor": "H₂O", "B3LYP-D4_lengths_Å": [1.939, 1.939, 1.999, 2.0], "ωB97M-V_bond_orders": [0.32, 0.32, 0.23, 0.23]}], "ωB97M-V_charges_e": {"Co": 1.46, "H₂O, on average": 0.17, "OH, on average": -0.57}, "most_positive_proton": {"on": "O", "ωB97M-V_charge_e": 0.442, "B3LYP-D4_bond_length_Å": 0.973}, "ωB97M-V_levels_eV": {"highest filled": -10.299, "lowest empty": 0.057}, "ωB97M-V_dipole_D": 2.47, "ωB97M-V_SMD_solvation_energy_kJ_per_mol": -339.8, "B3LYP-D4_zero_point_energy_kJ_per_mol": 339.6, "symmetry_number": 2, "searched": {"relaxations by the learned potential": 651, "constitutions ranked by DFT": 18, "forms that DFT began to relax": 19}, "other_forms": [{"form": "[Co(OH)₂(H₂O)₄]⁺", "spin": "quintet", "shape": "octahedral", "donors": {"H₂O": 4, "OH": 2}, "free_energy_above_it_with_no_outer_waters_kJ_per_mol": {"ωB97M-V": 7.9, "PBE0-D3(BJ)": -29.4, "r²SCAN-D4": -2.7, "LC-ωPBE-D3(BJ)": 5.7}}, {"form": "[Co(OH)₂(H₂O)₃]⁺", "spin": "quintet", "shape": "trigonal bipyramidal", "donors": {"H₂O": 3, "OH": 2}, "free_energy_above_it_with_no_outer_waters_kJ_per_mol": {"ωB97M-V": 6.8, "PBE0-D3(BJ)": -35.0, "r²SCAN-D4": -2.0, "LC-ωPBE-D3(BJ)": -4.7}}], "B3LYP-D4_harmonic_wavenumbers_cm⁻¹": "68 102 130 140 164 169 189 195 198 208 226 241 251 261 297 377 385 413 460 573 584 585 592 649 671 704 710 727 772 890 995 1584 1588 1592 1592 3686 3690 3720 3722 3756 3757 3787 3788 3792 3793", "B3LYP-D4_atoms_Å": "Co 0.000 0.000 0.000; O 0.045 -1.888 -0.656; O -1.827 -0.179 0.168; O 0.084 1.744 0.592; O 0.287 -0.601 1.821; O 1.985 0.062 -0.231; O -0.250 0.575 -1.835; H 0.380 0.205 2.362; H -2.161 0.485 0.790; H 2.275 -0.136 -1.139; H -0.827 -2.298 -0.519; H -1.211 0.547 -2.002; H -0.785 2.160 0.496; H -0.523 -1.034 2.147; H 0.674 -2.450 -0.172; H 2.300 0.966 -0.052; H -0.006 1.515 -1.910", "forms_compared_with_outer_waters": {"about": "Each is from its own search, and as DFT left it. Their free energies are by ωB97M-V and the learned potential's vibrations, and are unsure by about 10 kJ/mol. ", "forms": [{"form": "[Co(OH)₂(H₂O)₄]⁺", "spin": "singlet", "shape": "octahedral", "donors": {"H₂O": 4, "OH": 2}, "free_energy_kJ_per_mol": 0}, {"form": "[Co(OH)₂(H₂O)₄]⁺", "spin": "quintet", "shape": "octahedral", "donors": {"H₂O": 4, "OH": 2}, "free_energy_kJ_per_mol": 25}]}, "its_clusters_with_outer_waters": [{"hydrogen_bonds_given_to_the_outer_waters": 9, "hydrogen_bonds_taken_from_them": 5, "ωB97M-V_charge_on_them_e": 0.25, "B3LYP-D4_bonds_to_the_centre_Å": {"OH": [1.884, 1.887], "H₂O": [1.939, 1.94, 1.964, 1.976]}, "ωB97M-V_chemical_potential_less_that_with_no_outer_waters_kJ_per_mol": -37.9}, {"hydrogen_bonds_given_to_the_outer_waters": 9, "hydrogen_bonds_taken_from_them": 5, "ωB97M-V_charge_on_them_e": 0.23, "B3LYP-D4_bonds_to_the_centre_Å": {"OH": [1.886, 1.887], "H₂O": [1.926, 1.932, 1.965, 1.977]}, "ωB97M-V_chemical_potential_less_that_with_no_outer_waters_kJ_per_mol": -38.2}], "the_first_cluster's_B3LYP-D4_atoms_Å": "Co 0.000 0.000 0.000; O 0.425 -1.929 -0.064; O -1.736 -0.391 0.620; O -0.361 1.851 0.033; O 0.651 0.033 1.828; O 1.823 0.362 -0.633; O -0.631 -0.143 -1.827; H 1.641 -0.084 1.892; H -1.944 0.163 1.401; H 2.183 -0.288 -1.310; H -0.176 -2.436 0.545; H -1.603 0.060 -1.874; H -1.271 1.971 -0.280; H 0.450 0.900 2.262; H 1.375 -2.153 0.179; H 1.902 1.263 -1.020; H -0.177 0.462 -2.476; O -1.539 -2.858 1.504; H -1.789 -1.927 1.221; H -2.145 -3.447 1.030; O -0.215 2.492 2.554; H 0.327 3.260 2.789; H -0.277 2.457 1.552; O 2.887 0.215 -4.593; H 3.600 0.869 -4.659; H 2.089 0.729 -4.321; O 0.615 1.455 -3.621; H 0.015 1.882 -4.251; H 0.922 2.169 -3.008; O 1.418 2.924 -1.534; H 0.670 2.701 -0.899; H 1.795 3.774 -1.266; O 0.666 -3.072 -2.595; H 0.016 -2.724 -3.224; H 0.400 -2.696 -1.726; O 3.275 -0.370 2.128; H 3.507 -0.566 3.072; H 3.843 0.367 1.857; O 3.768 -1.005 4.721; H 3.560 -0.283 5.336; H 4.690 -1.235 4.920; O 2.852 -1.370 -2.351; H 2.124 -1.999 -2.565; H 2.982 -0.839 -3.175; O 2.980 -2.463 0.366; H 3.217 -1.736 0.989; H 3.281 -2.155 -0.509; O -3.266 0.180 -1.429; H -2.837 -0.003 -0.538; H -3.573 1.098 -1.386; O -2.532 1.068 2.970; H -1.791 1.713 2.973; H -3.323 1.597 2.790"}, {"species": "[Co(OH)₂(H₂O)₄]", "spin": "quartet", "spins_tried": ["quartet"], "ωB97M-V_⟨S²⟩": 3.755, "coordination_number": 6, "shape": "octahedral", "opposite_each_other": ["H₂O and H₂O", "H₂O and H₂O", "OH and OH"], "bonds_to_the_centre": [{"donor": "OH", "B3LYP-D4_lengths_Å": [1.963, 1.964], "ωB97M-V_bond_orders": [0.31, 0.31]}, {"donor": "H₂O", "B3LYP-D4_lengths_Å": [2.294, 2.296, 2.297, 2.299], "ωB97M-V_bond_orders": [0.11, 0.11, 0.11, 0.11]}], "ωB97M-V_charges_e": {"Co": 1.38, "H₂O, on average": 0.05, "OH, on average": -0.8}, "ωB97M-V_spin_on_the_centre": 2.78, "most_positive_proton": {"on": "O", "ωB97M-V_charge_e": 0.422, "B3LYP-D4_bond_length_Å": 0.97}, "ωB97M-V_levels_eV": {"highest filled": -8.922, "lowest empty": 0.554}, "ωB97M-V_dipole_D": 0.12, "ωB97M-V_SMD_solvation_energy_kJ_per_mol": -177.4, "B3LYP-D4_zero_point_energy_kJ_per_mol": 314.1, "symmetry_number": 8, "searched": {"relaxations by the learned potential": 396, "constitutions ranked by DFT": 12, "forms that DFT began to relax": 13}, "other_forms": [{"form": "[Co(OH)₂(H₂O)₃]", "spin": "quartet", "shape": "trigonal bipyramidal", "donors": {"H₂O": 3, "OH": 2}, "free_energy_above_it_with_no_outer_waters_kJ_per_mol": {"ωB97M-V": -10.5, "PBE0-D3(BJ)": -16.9, "r²SCAN-D4": -15.7, "LC-ωPBE-D3(BJ)": -20.2}}, {"form": "[Co(OH)₂(H₂O)₂]", "spin": "quartet", "shape": "tetrahedral", "donors": {"OH": 2, "H₂O": 2}, "free_energy_above_it_with_no_outer_waters_kJ_per_mol": {"ωB97M-V": -11.2, "PBE0-D3(BJ)": -21.7, "r²SCAN-D4": -11.0, "LC-ωPBE-D3(BJ)": -25.3}}], "B3LYP-D4_harmonic_wavenumbers_cm⁻¹": "34i 62 79 89 93 106 110 118 126 131 137 143 175 186 206 221 227 230 298 355 360 369 374 426 440 445 448 449 467 653 677 1570 1572 1572 1574 3758 3759 3759 3760 3809 3810 3836 3836 3836 3837", "B3LYP-D4_atoms_Å": "Co 0.000 0.000 0.000; O -0.669 -1.521 1.588; O 0.668 1.526 -1.581; O 1.583 -1.111 -0.339; O -1.583 1.109 0.342; O -1.177 -1.328 -1.454; O 1.178 1.326 1.459; H 0.094 -2.036 1.895; H -1.002 -1.076 2.384; H 0.977 1.087 -2.389; H -0.095 2.055 -1.865; H 2.388 -0.580 -0.419; H -2.388 0.577 0.412; H -1.735 -0.803 -2.050; H -0.558 -1.790 -2.042; H 0.558 1.805 2.031; H 1.713 0.793 2.068", "forms_compared_with_outer_waters": {"about": "Each is from its own search, and as DFT left it. Their free energies are by ωB97M-V and the learned potential's vibrations, and are unsure by about 10 kJ/mol. ", "forms": [{"form": "[Co(OH)₂(H₂O)₄]", "spin": "quartet", "shape": "octahedral", "donors": {"H₂O": 4, "OH": 2}, "free_energy_kJ_per_mol": 0}, {"form": "[Co(OH)₂(H₂O)₃]", "spin": "quartet", "shape": "trigonal bipyramidal", "donors": {"H₂O": 3, "OH": 2}, "free_energy_kJ_per_mol": 1}]}, "its_clusters_with_outer_waters": [{"hydrogen_bonds_given_to_the_outer_waters": 9, "hydrogen_bonds_taken_from_them": 7, "ωB97M-V_charge_on_them_e": -0.16, "B3LYP-D4_bonds_to_the_centre_Å": {"OH": [2.01, 2.043], "H₂O": [2.229, 2.274, 2.292, 2.295]}, "ωB97M-V_chemical_potential_less_that_with_no_outer_waters_kJ_per_mol": -42.2}, {"hydrogen_bonds_given_to_the_outer_waters": 10, "hydrogen_bonds_taken_from_them": 7, "ωB97M-V_charge_on_them_e": -0.15, "B3LYP-D4_bonds_to_the_centre_Å": {"OH": [2.03, 2.031], "H₂O": [2.228, 2.271, 2.288, 2.301]}, "ωB97M-V_chemical_potential_less_that_with_no_outer_waters_kJ_per_mol": -41.0}], "the_first_cluster's_B3LYP-D4_atoms_Å": "Co 0.000 0.000 0.000; O -1.099 -0.764 1.861; O 1.232 0.875 -1.699; O 1.553 -1.265 0.403; O -1.519 1.270 -0.343; O -0.953 -1.667 -1.133; O 1.026 1.695 1.158; H -0.542 -1.501 2.214; H -1.016 -0.023 2.511; H 1.301 0.260 -2.473; H 0.718 1.663 -1.997; H 2.382 -0.773 0.487; H -2.361 0.848 -0.584; H -1.423 -1.329 -1.939; H -0.230 -2.242 -1.458; H 0.798 1.625 2.105; H 1.992 1.554 1.048; O -3.678 -1.425 1.219; H -2.743 -1.219 1.474; H -3.694 -2.383 1.076; O 0.402 4.250 0.272; H 1.100 4.884 0.492; H 0.722 3.378 0.605; O 0.733 -2.710 2.398; H 1.266 -2.548 3.190; H 1.176 -2.178 1.657; O -4.089 0.001 -1.063; H -4.880 0.547 -0.951; H -4.014 -0.546 -0.240; O 3.435 1.213 -0.080; H 3.997 1.972 -0.297; H 2.767 1.161 -0.805; O 1.447 -0.993 -3.666; H 1.572 -1.751 -3.043; H 2.274 -0.932 -4.166; O -1.978 3.050 1.530; H -1.847 2.353 0.808; H -1.331 3.737 1.288; O 1.524 -2.813 -1.657; H 1.898 -3.691 -1.494; H 1.653 -2.260 -0.810; O -0.561 2.933 -2.054; H -0.168 3.621 -1.482; H -1.029 2.309 -1.394; O -0.705 1.504 3.335; H -1.233 2.150 2.790; H -0.926 1.676 4.262; O -2.418 -0.661 -3.185; H -2.004 0.145 -3.573; H -3.092 -0.339 -2.548; O -1.171 1.548 -4.344; H -0.934 2.171 -3.620; H -1.780 2.043 -4.912"}], "run_times": ["a search by a learned potential (OrbMol-v2, with a cheap continuum), with single points by B3LYP-D4 in C-PCM water in PySCF, 6 runs (3 to 17 atoms): 18 to 215 s each on 8 vCPUs (AMD EPYC, Intel Xeon).", "relaxation of the likeliest forms by B3LYP-D4 in C-PCM water, in PySCF, 7 runs (14 to 17 atoms): 147 to 1,018 s each on 8 vCPUs (AMD EPYC).", "a search by a learned potential (OrbMol-v2, with a cheap continuum), with single points and forces by B3LYP-D4 in C-PCM water in PySCF, 3 runs (17 atoms): 140 to 209 s each on 8 vCPUs (AMD EPYC, Intel Xeon).", "relaxation of the likeliest forms by B3LYP-D4 in C-PCM water, in PySCF (3 atoms): 17 s on 4 vCPUs (AMD EPYC).", "vibrations by B3LYP-D4 in C-PCM water, in PySCF, 3 runs (2 to 11 atoms): 5 to 242 s each on 4 vCPUs (AMD EPYC).", "def2-TZVPD single points in PySCF, in four functionals in SMD water, and in ωB97M-V also in C-PCM and a vacuum, 15 runs (2 to 17 atoms): 5 to 591 s each on 4 vCPUs (AMD EPYC, Intel Xeon).", "vibrations by B3LYP-D4 in C-PCM water, in PySCF, 5 runs (14 to 17 atoms): 184 to 390 s each on 16 vCPUs (AMD EPYC, Intel Xeon).", "a search of outer waters by a learned potential (OrbMol-v2, with a cheap continuum), 8 runs (50 to 53 atoms): 516 to 1,049 s each on 32 vCPUs (AMD EPYC, Intel Xeon).", "relaxation with outer waters by B3LYP-D4 in C-PCM water, in PySCF, 8 runs (50 to 53 atoms): 733 to 1,745 s each on 16 vCPUs (AMD EPYC, Intel Xeon).", "def2-TZVPD single points in PySCF, in three functionals in SMD water, 8 runs (50 to 53 atoms): 1,300 to 1,826 s each on 16 vCPUs (AMD EPYC, Intel Xeon).", "vibrations with outer waters by B3LYP-D4 in C-PCM water, in PySCF, 10 runs (53 atoms): 1,295 to 2,542 s each on 32 vCPUs (AMD EPYC, Intel Xeon).", "relaxation by B3LYP-D4 in C-PCM water, in PySCF (2 atoms): 17 s on 4 vCPUs (AMD EPYC)."]}